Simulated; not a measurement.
{"formula": "BaSr(SeO4)2", "space_group": "R-3", "property": "band gap under pressure", "method": {"name": "r²SCAN, from cells of slightly less and more volume with the shape and atoms relaxed, at 0 K", "program": "dft", "known_error": "In our tests of r²SCAN on nine mostly stiff crystals without moments, the gap's dE/d ln V was on average 1.0 eV from the measured one and its dE/dP 7 meV per GPa, though a soft crystal's error per GPa can be many times that."}, "notes": ["The remaining notes are on the crystal's structure and ground state.", "The gap in r²SCAN is typically 20 to 30% too narrow, by our tests."], "structure": {"cell": {"a": 5.334, "c": 23.062}, "sites": [["Ba", "3a", 0, 0, 0], ["Sr", "3b", 0, 0, 0.5], ["Se", "6c", 0, 0, 0.2548], ["O", "6c", 0, 0, 0.3262], ["O", "18f", 0.0219, 0.3967, 0.4346]], "relaxed_in": "r²SCAN", "starting_structure": "a calculated one from the Alexandria database"}, "values": {"gap_slope_with_pressure_meV_per_GPa": 38.1, "gap_slope_with_log_volume_eV": -1.68, "least_direct_gap_slope_with_log_volume_eV": -1.68, "hydrostatic_bulk_modulus_GPa": 44.2}, "ground_state": {"method": "r²SCAN", "program": "dft", "energy_above_hull_meV_per_atom": 52, "band_gap_eV": 4.79, "magnetic_order": "none"}, "notes_on_the_results": {"notes": ["With 2% less and more volume (steps of 0.02 in ln V), and the shape and atoms relaxed, the pressure changes by +0.93 and −0.84 GPa, which is a bulk modulus of 44.2 GPa. Each 1% of volume changes a by 0.20% and c by 0.59%.", "The r²SCAN gap changes by +35 meV when squeezed and by −33 meV when stretched, so dE/d ln V is −1.68 eV and dE/dP is 38.1 meV per GPa.", "The gap stays direct, so the least direct gap has nearly the same slope."]}, "run_times": {"this_property": ["r²SCAN relaxation in a fixed cell, 7 runs (12 atoms, 196 k-points): from 7 s (3 steps) to 12 s (5 steps) on 16 vCPUs (AMD EPYC), summing to 64 s.", "r²SCAN single point with band energies, 3 runs (12 atoms, 49 k-points, bands at 32 k-points): 8 to 9 s each on 4 vCPUs (AMD EPYC), summing to 26 s.", "Together these used 19 vCPU-minutes."]}}